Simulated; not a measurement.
{"formula": "Ba6Ni25S27", "space_group": "Pm-3m", "property": "orbital make-up of the electronic states", "method": {"name": "r²SCAN, with Löwdin's projections of the states", "program": "our DFT code", "known_error": "In our tests on 61 crystals, our DFT code and VASP agreed within 0.05 eV on a centre and 1 point on a share nine times in ten, but another choice of orbitals often changes a share by 10 to 60% of itself, and typically moves a centre by 0.1 eV, or by 0.3 for an early metal's d and 0.7 for a metal's p."}, "notes": ["Our DFT code projects the states on free atoms' orbitals, made orthogonal by Löwdin's method, and our own script averages over energy, so counts and shares are approximate.", "A shell's centre is the mean energy of the middle 80% of its filled states, over all its element's atoms, and its marks are the means around their 10% and 90% points. Its count includes its share of the bonds, so a formally empty shell has one too.", "Energies are from the Fermi level, and states are counted down to −12 eV, or −17 for Ba 5p and S 3p. A shell may have gaps between its marks, so its centre is a mean and needn't be a level. Weight in a distant band can pull a mark far out, and the centre too.", "Densities of states are of both spins, and are converged to about 5%, except beside narrow peaks and in dips. Those at the Fermi level are averaged over about 0.1 eV, so beside a steep edge they take in its tail.", "The rest of the states lies in shells that aren't named, such as most elements' outer s, or in no orbital, as between the atoms. Most metals' empty p shells aren't projected on, so their neighbours' counts and shares take in part of that weight.", "The empty d shell of Ba is projected on for the shares, and not for the counts.", "The d shell of Ba is wide enough to take in part of the neighbours' states, so its weight at the Fermi level can be too high.", "These states are calculated without spin–orbit coupling, which would split Ba 5p.", "The remaining notes are on the crystal's structure and ground state.", "r²SCAN can give a metal moments that are too large, or that the real one lacks, and can choose the wrong order."], "caution": "The crystal's structure or ground state is in some doubt; see the notes after the results.", "values": {"filled_shells": {"Ba 5p": {"electrons_per_atom": 6.0, "centre_eV": -13.45, "lower_mark_eV": -14.6, "upper_mark_eV": -12.7}, "Ni 3d": {"electrons_per_atom": 8.7, "centre_eV": -2.21, "lower_mark_eV": -4.8, "upper_mark_eV": -0.7}, "S 3p": {"electrons_per_atom": 4.8, "centre_eV": -4.75, "lower_mark_eV": -6.7, "upper_mark_eV": -1.3}}, "states_at_the_fermi_level_per_eV_per_atom": 0.72, "mean_states_per_eV_per_atom_in_ranges_from_the_fermi_level": {"−1.5 to 0 eV": 0.88, "−0.3 to 0 eV": 0.74, "0 to 0.3 eV": 0.75, "0 to 1.5 eV": 0.48}, "shares_at_the_fermi_level_percent": {"Ni 3d": 63, "S 3p": 30, "Ba 5d": 2, "the rest": 5}, "states_at_the_fermi_level_per_eV_per_atom_of_its_element": {"Ba 5d": 0.11, "Ni 3d": 1.06, "S 3p": 0.47}}, "structure": {"cell": {"a": 10.02}, "sites": [["Ba", "6e", 0.3054, 0, 0], ["Ni", "1b", 0.5, 0.5, 0.5], ["Ni", "24m", 0.366, 0.366, 0.1404], ["S", "1a", 0, 0, 0], ["S", "6f", 0.2567, 0.5, 0.5], ["S", "8g", 0.2225, 0.2225, 0.2225], ["S", "12h", 0.2636, 0.5, 0]], "relaxed_in": "r²SCAN", "starting_structure": "a measured one from the Crystallography Open Database"}, "ground_state": {"method": "r²SCAN", "program": "our DFT code", "energy_above_hull_meV_per_atom": 41, "magnetic_order": "ferrimagnetic", "kind_of_order_is_decided_in_this_method": false}, "notes_on_the_results": {"notes": ["Within 1.5 eV of the Fermi level the density of states, per eV and atom and averaged over about 0.1 eV, is highest (1.68) at the lower end of that range. Within 1.5 eV of the Fermi level it is lowest (0.091) at +1.15 eV.", "The remaining notes are on the crystal's structure and ground state.", "The magnetic order is undecided, since the lowest states are too close to rank with confidence."]}, "run_times": {"this_property": ["Our DFT code, r²SCAN single point with density of states, 4 runs (58 atoms, 4×4×4 k-mesh, 7×7×7 k-mesh for the density of states, spin-polarised): 8.8 to 11 min each on 16 vCPUs (AMD EPYC), summing to 40 min.", "Our DFT code, r²SCAN single point with density of states, 2 runs (58 atoms, 6×6×6 k-mesh, 7×7×7 k-mesh for the density of states, spin-polarised): 32 to 46 min each on 32 vCPUs (Intel Xeon).", "Together these used 52 vCPU-hours.", "Of these, the runs added for the analysis of the shells (methods run: r²SCAN) used 30 vCPU-hours.", "Of these, the runs added for the analysis of the Fermi level (methods run: r²SCAN) used 22 vCPU-hours.", "A calculation may also rest on runs that weren't added for it."]}}